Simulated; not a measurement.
{"material": "amorphous SiO₂/largely crystalline HfO₂ with an oxide layer of 50% Dy and 50% Gd", "family": "dipole layers between amorphous silica and largely crystalline hafnia", "design": {"dopant": "Dy", "codopant": "Gd", "share": 50}, "added_cations_1e14_per_cm2": {"Dy": 3.63, "Gd": 3.63}, "method": "Learned potentials made this structure. NEP89 quenched the two films, and PET-MAD relaxed them, and then, with every mass set to 25 u, melted the middle of the stack at 5000 K, held it at 3200 K for 4.5 ps, cooled it to 1400 K in 9 ps and then to 100 K, and relaxed it. r²SCAN in VASP at 420 eV (PAW, Γ point, dipole correction) then relaxed it for up to 12 steps, towards 0.12 eV/Å. Atoms tagged 0 stayed where the potentials put them, and those tagged 2 moved as one body. A threshold shift is the vacuum step of a blank, which is the same stack with a layer of HfO₂, less this stack's. The learned potential is poor for open 4f shells, so it melted Y in place of Dy, and only the DFT relaxation tells the two apart. There Dy is trivalent, with its 4f electrons held in the core, so their levels are left out of the gap. The learned potential is poor for open 4f shells, so it melted Y in place of Gd, and only the DFT relaxation tells the two apart. There Gd is trivalent, with its 4f electrons held in the core, so their levels are left out of the gap. Our DFT code has no PAW file of Eu, Gd or Yb with 4f in the core, so VASP calculated these cells. The undoped ones are our DFT code's.", "check_against_measurements": "This method missed its check: for six elements, differences between mean shifts were 0.32 V off, where 0.25 was allowed and predicting no change gives 0.44. That supports a large change's direction, and not its size. The other quantities are unchecked. Measured with Dy alone, in other stacks: about −0.25 V from a 1 nm cap, of which an unknown share reached the interface (Van Elshocht et al., Journal of Vacuum Science and Technology B 27, 209, 2009). Measured with Gd alone, in other stacks: about −0.35 V from a cap of unknown dose, though +0.11 V without the gate's silicon overlayer (Caraveo-Frescas et al., Applied Physics Letters, 2012).", "limits": "There is no silicon channel, gate metal or fixed charge, and the layer was put at the interface by hand. The potentials have no explicit long-range electrostatics. PET-MAD's energies favour large dipoles more than r²SCAN's do, so it probably exaggerates differences between layers. The slab's free faces can set its gap. The melt's height is fixed by an assumed volume for each oxide, which the added thickness mostly repeats.", "note": "This is one small glass. Its step scatters from glass to glass by 0.6 to 1.2 V, depending on the layer, so only the mean of many is a prediction. A state's shares are of its weight inside VASP's PAW spheres, and another division would give other shares.", "caution": "Some of these results are doubtful; see the notes after them.", "zero_of_the_shifts": "The blank only adds HfO₂ to HfO₂, which should shift nothing, yet its vacuum step lies 0.26 ± 0.05 V from that of the stack with no layer, for an unknown cause. So the zero of these shifts is unsure by about that much, and those from the blank were mostly more negative than the measured ones.", "threshold_shift_of_all_cells_V": {"mean": -0.397, "standard_error": 0.07, "cells": 128, "mean_from_the_stack_with_no_layer": -0.133}, "r2SCAN": {"vacuum_step_hafnia_less_silica_eV": -2.07, "slab_gap_eV": 3.885, "highest_filled_state_shares": {"O": 0.93, "Si": 0.01, "Hf": 0.0, "Gd": 0.0, "Dy": 0.06}, "lowest_empty_state_shares": {"O": 0.16, "Si": 0.0, "Hf": 0.81, "Gd": 0.02, "Dy": 0.01}, "threshold_shift_V": 1.119, "largest_force_left_eV_per_angstrom": 0.142, "dopants": {"Dy": {"effective_coordination_number": 4.98, "oxygen_bond_angstrom": 2.225, "share_of_its_oxygens_on_Si": 0.52, "share_of_its_oxygens_on_Hf": 0.43}, "Gd": {"effective_coordination_number": 5.62, "oxygen_bond_angstrom": 2.306, "share_of_its_oxygens_on_Si": 0.6, "share_of_its_oxygens_on_Hf": 0.5}}, "Si_O_Si_bridges": 39, "oxygens_on_one_Si": 18, "O_O_bonds": 0}, "structure_from_the_learned_potentials": {"cell_angstrom": [10.5, 10.5, 29.0], "elements": "O O O O Si O O Si O O O Si O O Si O O Si O O O O O O O O O O Si O Si O Si O O Si O Si O O O O Si O Si O O Si O O Si Si Si O O Si O O O O O Si Si O Si Si O Si Si Si O O O O O O O O O O Hf Hf Hf Hf Hf O Hf O O Hf Hf O O O O O O O O Hf O O O Hf Hf O Hf O O Hf Hf O Hf O O Hf O O O O O O Hf O O Hf Hf Hf O O Hf Hf Hf O Hf O O O O O O O O O O Gd O Gd O O O O Gd O Dy O O Gd Dy O Dy Dy O O", "tags": "01000010101100001000110010110110011101110110101010101000111111100011011021212121222121112212122222112212122111122221211112211211211122221111122111111111111111111111", "positions_angstrom": [[1.927, 1.31, 7.527], [9.237, 0.836, 16.648], [3.949, 4.829, 5.756], [0.362, 1.265, 5.406], [1.901, 1.433, 5.894], [4.692, 8.739, 5.272], [7.994, 10.018, 14.49], [2.369, 4.428, 5.886], [0.873, 0.422, 11.664], [0.579, 6.617, 7.33], [0.606, 7.999, 13.726], [7.189, 4.791, 11.626], [9.398, 4.539, 7.107], [5.057, 4.369, 7.957], [8.849, 8.543, 5.952], [2.846, 0.21, 5.38], [3.084, 1.33, 10.55], [0.757, 1.27, 8.644], [10.086, 7.746, 5.23], [2.122, 8.178, 5.751], [0.938, 0.26, 18.153], [10.433, 6.514, 11.6], [7.41, 8.107, 5.319], [7.438, 3.297, 8.332], [5.301, 2.607, 9.836], [5.612, 6.641, 6.566], [4.801, 8.078, 9.587], [1.62, 8.555, 11.5], [5.364, 5.053, 6.526], [1.923, 2.891, 12.344], [4.68, 1.249, 10.375], [6.166, 9.104, 7.39], [8.04, 3.655, 6.855], [5.231, 1.005, 11.917], [0.237, 4.987, 9.443], [8.704, 8.188, 9.183], [9.86, 1.13, 7.839], [10.368, 5.0, 15.397], [5.833, 0.882, 14.535], [0.771, 2.305, 9.873], [2.357, 2.89, 5.332], [7.412, 8.756, 9.924], [9.285, 10.303, 15.415], [6.804, 4.389, 6.045], [1.68, 1.88, 11.177], [1.598, 4.3, 7.342], [4.534, 2.985, 13.92], [5.981, 8.136, 6.082], [3.412, 0.683, 13.907], [1.528, 5.65, 5.131], [4.739, 1.444, 13.395], [9.491, 1.085, 6.252], [6.064, 3.783, 9.076], [8.904, 10.156, 5.8], [3.611, 9.394, 7.578], [0.962, 7.053, 5.812], [8.758, 4.603, 11.216], [9.898, 8.874, 10.106], [8.771, 6.599, 9.529], [1.215, 10.302, 9.236], [6.37, 4.893, 10.204], [6.395, 9.83, 14.71], [1.138, 7.181, 12.394], [8.875, 8.168, 7.526], [4.966, 9.235, 8.469], [0.256, 5.11, 7.845], [2.318, 6.205, 12.755], [9.688, 5.663, 10.467], [3.306, 9.262, 5.978], [0.733, 9.61, 10.58], [5.148, 0.103, 9.369], [8.444, 2.309, 6.032], [2.514, 6.58, 23.807], [2.562, 0.183, 20.175], [2.51, 1.331, 23.81], [6.029, 2.716, 19.968], [6.012, 9.02, 23.865], [7.696, 10.348, 18.406], [4.259, 1.37, 21.855], [7.75, 5.48, 18.23], [9.513, 5.209, 22.335], [4.262, 2.624, 23.44], [0.763, 7.872, 23.437], [9.664, 9.69, 18.26], [7.761, 7.873, 23.437], [2.512, 3.021, 16.043], [0.753, 6.844, 19.685], [0.577, 5.499, 18.298], [7.761, 1.373, 21.855], [0.762, 2.622, 23.438], [9.447, 4.151, 18.553], [2.513, 9.021, 23.869], [4.142, 8.248, 17.935], [0.764, 4.094, 22.049], [0.758, 1.372, 21.853], [2.513, 3.772, 23.867], [9.511, 6.577, 23.807], [7.759, 6.623, 21.852], [4.407, 5.553, 18.087], [2.53, 9.446, 18.521], [6.01, 6.58, 23.807], [9.512, 3.768, 23.86], [2.509, 8.029, 19.919], [2.515, 10.459, 22.34], [0.788, 1.646, 19.758], [6.012, 1.331, 23.81], [6.012, 5.209, 22.336], [9.505, 2.722, 20.069], [9.481, 5.514, 20.242], [7.753, 6.716, 19.778], [4.234, 1.67, 19.773], [7.762, 9.346, 22.049], [6.012, 10.46, 22.34], [9.513, 9.017, 23.861], [6.013, 3.771, 23.864], [7.763, 1.557, 19.734], [4.26, 6.621, 21.85], [6.156, 7.959, 19.469], [9.617, 0.193, 20.104], [0.603, 2.879, 18.13], [5.977, 5.489, 20.192], [4.262, 4.094, 22.05], [4.262, 7.871, 23.437], [9.581, 8.913, 16.244], [6.784, 6.194, 12.376], [7.763, 2.624, 23.438], [5.832, 9.583, 18.355], [6.071, 4.13, 18.358], [4.262, 9.344, 22.051], [2.536, 5.556, 20.118], [0.636, 7.597, 15.789], [4.252, 6.768, 19.64], [9.514, 10.459, 22.338], [0.766, 9.345, 22.051], [2.513, 5.209, 22.337], [7.762, 4.096, 22.048], [7.791, 2.9, 18.242], [4.339, 2.943, 18.169], [4.179, 0.358, 18.041], [5.974, 3.703, 16.336], [9.555, 6.353, 15.192], [9.512, 1.327, 23.81], [0.761, 6.62, 21.853], [9.334, 7.982, 19.364], [2.397, 8.672, 15.497], [0.412, 2.245, 15.998], [0.354, 3.879, 14.346], [4.448, 2.116, 16.175], [9.608, 4.046, 16.468], [2.492, 2.734, 19.923], [0.941, 8.191, 17.901], [6.824, 3.625, 12.643], [2.547, 4.361, 13.935], [5.637, 8.77, 13.753], [6.126, 4.643, 14.376], [1.39, 5.699, 15.784], [6.002, 9.336, 16.237], [4.331, 7.716, 15.603], [6.037, 7.988, 11.308], [4.368, 5.801, 14.746], [2.469, 4.228, 18.175], [1.753, 9.93, 13.59], [0.093, 0.342, 14.607], [5.85, 0.182, 20.135]]}, "structure_after_r2SCAN": {"cell_angstrom": [10.5, 10.5, 29.0], "elements": "O O O O Si O O Si O O O Si O O Si O O Si O O O O O O O O O O Si O Si O Si O O Si O Si O O O O Si O Si O O Si O O Si Si Si O O Si O O O O O Si Si O Si Si O Si Si Si O O O O O O O O O O Hf Hf Hf Hf Hf O Hf O O Hf Hf O O O O O O O O Hf O O O Hf Hf O Hf O O Hf Hf O Hf O O Hf O O O O O O Hf O O Hf Hf Hf O O Hf Hf Hf O Hf O O O O O O O O O O Gd O Gd O O O O Gd O Dy O O Gd Dy O Dy Dy O O", "tags": "01000010101100001000110010110110011101110110101010101000111111100011011021212121222121112212122222112212122111122221211112211211211122221111122111111111111111111111", "positions_angstrom": [[1.927, 1.31, 7.527], [9.008, 0.736, 16.384], [3.949, 4.829, 5.756], [0.362, 1.265, 5.406], [1.901, 1.433, 5.894], [4.692, 8.739, 5.272], [7.893, 9.776, 14.231], [2.369, 4.428, 5.886], [0.867, 0.348, 11.612], [0.579, 6.617, 7.33], [0.673, 7.907, 13.647], [7.205, 4.688, 11.605], [9.398, 4.539, 7.107], [5.057, 4.369, 7.957], [8.849, 8.543, 5.952], [2.846, 0.21, 5.38], [3.074, 1.279, 10.477], [0.757, 1.27, 8.644], [10.086, 7.746, 5.23], [2.122, 8.178, 5.751], [0.733, 0.146, 17.912], [10.401, 6.464, 11.584], [7.41, 8.107, 5.319], [7.438, 3.297, 8.332], [5.278, 2.618, 9.841], [5.612, 6.641, 6.566], [4.758, 8.092, 9.596], [1.621, 8.501, 11.412], [5.364, 5.053, 6.526], [1.926, 2.728, 12.363], [4.674, 1.227, 10.307], [6.166, 9.104, 7.39], [8.04, 3.655, 6.855], [5.196, 0.904, 11.834], [0.257, 4.961, 9.44], [8.68, 8.141, 9.168], [9.86, 1.13, 7.839], [10.238, 4.965, 15.195], [5.826, 0.764, 14.407], [0.761, 2.288, 9.882], [2.357, 2.89, 5.332], [7.381, 8.667, 9.933], [9.137, 10.171, 15.187], [6.804, 4.389, 6.045], [1.68, 1.793, 11.143], [1.598, 4.3, 7.342], [4.5, 2.887, 13.796], [5.981, 8.136, 6.082], [3.403, 0.589, 13.886], [1.528, 5.65, 5.131], [4.717, 1.346, 13.298], [9.491, 1.085, 6.252], [6.059, 3.775, 9.069], [8.904, 10.156, 5.8], [3.611, 9.394, 7.578], [0.962, 7.053, 5.812], [8.765, 4.52, 11.172], [9.871, 8.837, 10.08], [8.77, 6.548, 9.498], [1.192, 10.277, 9.189], [6.371, 4.889, 10.199], [6.298, 9.685, 14.536], [1.165, 7.122, 12.284], [8.875, 8.168, 7.526], [4.966, 9.235, 8.469], [0.256, 5.11, 7.845], [2.367, 6.161, 12.599], [9.675, 5.607, 10.442], [3.306, 9.262, 5.978], [0.717, 9.558, 10.513], [5.182, 0.131, 9.284], [8.444, 2.309, 6.032], [2.318, 6.476, 23.548], [2.374, 0.07, 19.914], [2.314, 1.226, 23.551], [5.846, 2.585, 19.742], [5.815, 8.916, 23.606], [7.514, 10.262, 18.204], [4.062, 1.266, 21.596], [7.552, 5.376, 17.995], [9.316, 5.105, 22.076], [4.066, 2.519, 23.181], [0.567, 7.768, 23.178], [9.459, 9.587, 18.05], [7.564, 7.769, 23.178], [2.355, 2.927, 15.861], [0.572, 6.74, 19.454], [0.382, 5.404, 18.078], [7.565, 1.269, 21.596], [0.566, 2.518, 23.179], [9.258, 4.052, 18.315], [2.316, 8.916, 23.61], [4.003, 8.152, 17.776], [0.567, 3.99, 21.79], [0.562, 1.267, 21.594], [2.316, 3.667, 23.608], [9.314, 6.473, 23.548], [7.563, 6.518, 21.594], [4.226, 5.469, 17.854], [2.343, 9.33, 18.25], [5.814, 6.475, 23.548], [9.316, 3.664, 23.602], [2.328, 7.921, 19.663], [2.318, 10.355, 22.082], [0.594, 1.538, 19.504], [5.815, 1.226, 23.551], [5.815, 5.105, 22.077], [9.325, 2.616, 19.829], [9.282, 5.4, 19.999], [7.573, 6.606, 19.535], [4.03, 1.552, 19.543], [7.565, 9.241, 21.79], [5.816, 10.355, 22.081], [9.316, 8.913, 23.602], [5.816, 3.667, 23.605], [7.586, 1.466, 19.501], [4.063, 6.516, 21.591], [5.999, 7.846, 19.25], [9.434, 0.092, 19.872], [0.396, 2.779, 17.889], [5.788, 5.376, 19.958], [4.065, 3.989, 21.791], [4.065, 7.767, 23.178], [9.45, 8.814, 16.06], [6.8, 6.056, 12.412], [7.566, 2.519, 23.179], [5.666, 9.475, 18.166], [5.882, 4.015, 18.17], [4.066, 9.239, 21.792], [2.346, 5.456, 19.879], [0.518, 7.525, 15.674], [4.07, 6.67, 19.404], [9.317, 10.354, 22.079], [0.569, 9.241, 21.792], [2.316, 5.104, 22.078], [7.565, 3.991, 21.789], [7.614, 2.809, 18.035], [4.142, 2.864, 18.002], [4.012, 0.25, 17.808], [5.817, 3.534, 16.198], [9.449, 6.338, 15.022], [9.316, 1.222, 23.551], [0.565, 6.516, 21.594], [9.127, 7.875, 19.13], [2.267, 8.675, 15.54], [0.221, 2.174, 15.728], [0.23, 3.867, 14.129], [4.275, 1.931, 16.027], [9.425, 4.004, 16.232], [2.282, 2.616, 19.68], [0.735, 8.077, 17.741], [6.823, 3.47, 12.552], [2.513, 4.3, 13.822], [5.479, 8.658, 13.586], [6.084, 4.486, 14.281], [1.273, 5.633, 15.632], [5.921, 9.189, 16.069], [4.216, 7.587, 15.474], [6.014, 7.822, 11.274], [4.336, 5.667, 14.608], [2.279, 4.122, 17.952], [1.72, 9.868, 13.511], [-0.029, 0.196, 14.41], [5.644, 0.064, 19.911]]}, "notes_on_the_results": {"known_limit": "Where our DFT code holds a lanthanide's 4f shell in the core, it uses pslibrary's PAW files with an added f projector. That projector was set by agreement with VASP, so a repeat in VASP isn't wholly independent. "}, "run_times": ["melt and quench of 2 cells with the learned potential PET-MAD, 64 runs (164 atoms): 2,118 to 5,476 s each on 4 vCPUs (AMD EPYC, Intel Xeon).", "r²SCAN relaxation in VASP, 128 runs (164 atoms): 1,031 to 5,583 s each on 16 vCPUs (AMD EPYC, Intel Xeon).", "HSE06 single point in VASP, 4 runs (164 atoms): 1,487 to 2,239 s each on 16 vCPUs (AMD EPYC)."]}